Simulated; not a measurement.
{"formula": "Sc2Zr3C4", "space_group": "C2/m", "property": "surface energy and work function", "of": {"face": "(0 0 1)", "termination": "Sc, with C at 0.62 Å beneath it as cut"}, "method": {"name": "r²SCAN on a slab", "program": "dft", "known_error": "In our r²SCAN tests on four faces of Fe and Ni, work functions were 0.25 to 1.0 eV too low, and Fe's mean surface energy matched measurement; other magnets' are untested."}, "notes": ["The slab was started in the crystal's magnetic order, and no other was tried at the face.", "The surface stress is rough: in our test on one face of a metal, it went from 0.8 to 1.9 N/m with the mesh and the thickness.", "The cut breaks 21.6 Sc–Zr (3.50 Å), 10.8 Sc–C (2.32 Å) and 10.8 Sc–Sc (3.13 Å) bonds per nm², for the two new faces together.", "The slab is bare and stoichiometric. A learned potential (PET-OMat) chose its cut and starting positions, from which r²SCAN relaxed it. A reconstruction may have been missed, and no other thickness was tried."], "caution": "The crystal's structure or ground state is in some doubt; see the notes after the results.", "structure": {"cell": {"a": 11.087, "b": 3.333, "c": 8.25, "beta": 120.56}, "sites": [["Sc", "4i", 0.3881, 0, 0.6112], ["Zr", "2a", 0, 0, 0], ["Zr", "4i", 0.2039, 0, 0.8094], ["C", "4i", 0.2059, 0, 0.301], ["C", "4i", 0.3988, 0, 0.0995]], "relaxed_in": "r²SCAN", "starting_structure": "a calculated one from the Alexandria database", "slab": {"atoms": 18, "thickness_A": 14.2, "surface_cell": {"a": 3.33, "b": 5.79, "gamma": 106.7}}}, "values": {"surface_energy_J_per_m2": 1.48, "work_function_eV": 2.91, "tensile_surface_stress_averaged_over_directions_N_per_m": 0.8, "outer_atoms_move_out_from_slab_middle_A": {"Sc": -0.11}}, "ground_state": {"method": "r²SCAN", "program": "dft", "energy_above_hull_meV_per_atom": 16, "magnetic_order": "ferromagnetic", "kind_of_order_is_decided_in_this_method": false}, "notes_on_the_results": {"notes": ["The remaining notes are on the crystal's structure and ground state.", "The magnetic order is undecided, since no order with opposed spins was tried. DFT often gives a metal weak moments that the real one lacks, so this one's may not be real."]}, "run_times": {"this_property": ["The learned potential PET-OMat, first guess at the structure, which DFT may not use (9 atoms): 12 s on 4 vCPUs (AMD EPYC).", "The learned potential PET-OMat, screening and relaxations of candidate slabs, 3 runs (at most 96 atoms): from 31 s (1 face) to 1.8 min (18 faces) on 16 vCPUs, summing to 2.9 min.", "r²SCAN relaxation in a fixed cell, 3 runs (spin-polarised, cell with vacuum): from 76 s (18 atoms, 121 k-points, 6 steps) to 4.2 min (45 atoms, 33 k-points, 5 steps) on 16 vCPUs (Intel Xeon), summing to 8.6 min.", "r²SCAN single point, 3 runs (spin-polarised, cell with vacuum): from 1.7 min (18 atoms, 170 k-points) to 4.7 min (45 atoms, 68 k-points) on 16 vCPUs (Intel Xeon), summing to 11 min.", "r²SCAN single point, 2 runs (9 atoms, spin-polarised): 4.9 min (1,700 k-points) and 19 min (1,904 k-points) on 4 vCPUs.", "r²SCAN single point (9 atoms, 1,792 k-points, spin-polarised): 5 s on one H100 GPU.", "Together these used 7.6 vCPU-hours and 5 s of an H100.", "These runs were for 3 cuts of its faces together."]}}